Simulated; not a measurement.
{"formula": "Cs2TiO(P2O7)", "space_group": "P2_12_12_1", "property": "Bader charges", "method": {"name": "r²SCAN, with Bader's analysis of the density", "program": "our DFT code", "known_error": "In our tests on over 100 crystals, our DFT code's and VASP's mean charges of an element differed by 0.01 e in the median, and by about 0.3 e at most, in perchlorates, where our DFT code's match a calculation with all the electrons."}, "notes": ["Sites are numbered by element in the order of the structure's list, and are given only where an element's atoms differ by 0.05 e or more.", "A Bader charge is not an oxidation state: in a salt it's usually smaller, and in an alloy it also counts how the atoms share the space.", "Our own script averages the atoms' charges, and gives any maximum of the density on a bond between two like atoms of a non-metal or metalloid to those atoms.", "The remaining notes are on the crystal's structure and ground state.", "In a wide-gap oxide of Ti, V, Nb, Ta, Mo or W, the gap in r²SCAN is typically 0 to 15% below the measured edge of absorption, by our tests."], "values": {"mean_charges_e": {"Cs": 0.91, "Ti": 2.28, "P": 3.87, "O": -1.48}, "charges_of_unlike_sites_e": {"O1": -1.57, "O2": -1.52, "O3": -1.57, "O4": -1.52, "O5": -1.52, "O6": -1.52, "O7": -1.01, "O8": -1.61}, "mean_basin_volumes_Å3": {"Cs": 36.9, "Ti": 8.2, "P": 2.9, "O": 17.6}}, "structure": {"cell": {"a": 7.249, "b": 9.374, "c": 13.756}, "sites": [["Cs", "4a", 0.2252, 0.113, 0.4167], ["Cs", "4a", 0.2309, 0.6574, 0.5989], ["Ti", "4a", 0.2479, 0.7526, 0.1991], ["P", "4a", 0.0192, 0.5284, 0.3436], ["P", "4a", 0.0798, 0.4967, 0.8386], ["O", "4a", 0.0267, 0.4219, 0.9297], ["O", "4a", 0.0262, 0.1335, 0.6844], ["O", "4a", 0.0449, 0.0581, 0.0558], ["O", "4a", 0.0601, 0.6648, 0.2852], ["O", "4a", 0.0833, 0.4012, 0.7476], ["O", "4a", 0.1078, 0.9326, 0.2175], ["O", "4a", 0.1919, 0.6954, 0.0897], ["O", "4a", 0.2113, 0.4404, 0.3467]], "relaxed_in": "r²SCAN", "starting_structure": "a measured one from the Crystallography Open Database"}, "ground_state": {"method": "r²SCAN", "program": "our DFT code", "energy_above_hull_meV_per_atom": 5, "magnetic_order": "none"}, "notes_on_the_results": {"notes": ["The basins leave out 2% of the cell, where the density is under 0.001 electrons per bohr³."]}, "run_times": {"this_property": ["Our DFT code, r²SCAN single point with Bader charges (52 atoms, 48 k-points): 93 s on 16 vCPUs (Intel Xeon)."]}}